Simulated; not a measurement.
{"formula": "Sr2Au5Ge", "space_group": "I4mm", "property": "Mössbauer parameters", "of": {"nucleus": "197Au"}, "method": {"name": "r²SCAN", "program": "dft", "known_error": "Those of linear gold(I) were 11 to 38% too small, and those of square-planar gold(III) up to 1.9 mm/s off, most of all where the measured one is near zero."}, "notes": ["Spin–orbit coupling is left out, which can move the gradients at and beside Au. In our tests it moved some heavy elements' by next to nothing, and Bi's in Bi₂Se₃ by over half.", "The line was fitted to shifts from −1.47 to +2.45 mm/s, so one outside that range may be further off."], "values": {"sites": {"Au1": {"isomer_shift_mm_per_s": null, "quadrupole_splitting_mm_per_s": -1.28, "Vzz_1e21_V_per_m2": -12.0, "asymmetry": 0, "Vzz_axis": "along c (towards a neighbouring Ge)"}, "Au2": {"isomer_shift_mm_per_s": null, "quadrupole_splitting_mm_per_s": -3.47, "Vzz_1e21_V_per_m2": -30.7, "asymmetry": 0.64, "Vzz_axis": "towards a neighbouring Ge"}}}, "structure": {"cell": {"a": 6.473, "c": 9.712}, "sites": [["Sr", "4b", 0, 0.5, 0], ["Au", "2a", 0, 0, 0.0831], ["Au", "8c", 0.2352, 0.2352, 0.2551], ["Ge", "2a", 0, 0, 0.8307]], "relaxed_in": "r²SCAN", "starting_structure": "a calculated one from the Alexandria database"}, "ground_state": {"method": "r²SCAN", "program": "dft", "energy_above_hull_meV_per_atom": 99, "magnetic_order": "none"}, "notes_on_the_results": {"notes": ["The parameters are for atoms at rest. Velocities are for the γ ray of 77.3 keV. The splitting has the sign of eQVzz, for the ground level's tabulated quadrupole moment Q of +547 mb (Stone, IAEA, INDC(NDS)-0833, 2021). A site's number counts its element's sites in the structure's order.", "At Au1 the isomer shift comes out as +4.00 mm/s.", "At Au2 the isomer shift comes out as +4.70 mm/s.", "By Löwdin's projections in the DFT code, Au1's d orbitals hold 9.63 electrons, and dxy + dx²−y² − (dxz + dyz)/2 − dz² is +0.06, with z along the axis of Vzz; Au2's d orbitals hold 9.71 electrons, and dxy + dx²−y² − (dxz + dyz)/2 − dz² is +0.08, with z along the axis of Vzz. These counts move charge from anions to cations, so they compare only between sites with like neighbours, and to about 0.03 electron. A positive imbalance makes Vzz more positive, but uneven p orbitals, which aren't counted, often outweigh it.", "The isomer shift is against a source in Pt, from the density at the nucleus by a straight line that is fitted to the measured shifts of 12 sites. It misses those by nearly a fifth of their range, so the shift isn't given as a value."]}, "run_times": {"this_property": ["r²SCAN single point with electric field gradients (8 atoms, 2,025 k-points): 83 s on 4 vCPUs (Intel Xeon).", "r²SCAN single point with electric field gradients on a coarser k-mesh as a check (8 atoms, 10×10×10 k-mesh): 1.7 min on 4 vCPUs (Intel Xeon).", "r²SCAN single point (8 atoms, 432 k-points): 50 s on 4 vCPUs (Intel Xeon).", "Together these used 16 vCPU-minutes."]}}